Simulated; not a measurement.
{"formula": "Ba2AlTaS6", "space_group": "R-3m", "property": "phonon spectrum", "method": {"name": "harmonic phonons by finite displacements in r²SCAN", "program": "Our DFT code for the forces and phonopy 4.13 for the interpolation, with our own scripts for the force constants and sums", "known_error": "In our tests of r²SCAN, 11 of 136 crystals with a measured structure had an imaginary mode, and in 7 crystals whose lowest mode was at 20i to 73i cm⁻¹, VASP's lay within 9 cm⁻¹ of it."}, "notes": ["The force constants are from frozen waves at 4 distinct wavevectors, on a superlattice that is at least 13 Å across.", "The LO–TO splitting is from Born charges and ε∞ found by perturbation theory in our DFT code with r²SCAN.", "The zone's boundary is listed only where a wave doubles the cell.", "The dispersion's lines are in the reciprocal axes of the conventional cell, and run from Γ up to the wave that doubles the primitive cell. A point with * is interpolated, which is least sure for the lowest branches, and can make a real mode imaginary. At ζ = 0 the longitudinal modes have their shift for that direction.", "A negative frequency is an imaginary one.", "Wavevectors q are in the reciprocal axes of the conventional cell.", "The values leave out spin–orbit coupling."], "caution": "Some of these results are doubtful; see the notes after them.", "structure": {"cell": {"a": 6.841, "c": 34.133}, "sites": [["Ba", "6c", 0, 0, 0.1237], ["Ba", "6c", 0, 0, 0.2923], ["Al", "3a", 0, 0, 0], ["Al", "3b", 0, 0, 0.5], ["Ta", "6c", 0, 0, 0.414], ["S", "18h", 0.163, 0.837, 0.4579], ["S", "18h", 0.1642, 0.8358, 0.0405]], "relaxed_in": "r²SCAN", "starting_structure": "a calculated one from the Alexandria database"}, "values": {"has_imaginary_modes": true, "most_imaginary_frequency_cm-1": -64, "most_imaginary_at": "Γ", "highest_frequency_cm-1": 446, "optical_frequencies_at_gamma_cm-1": [-64, -51, -51, 45, 45, 49, 51, 51, 56, 58, 60, 60, 63, 63, 65, 69, 71, 71, 78, 78, 85, 85, 85, 99, 111, 124, 154, 154, 159, 159, 180, 180, 212, 212, 215, 215, 220, 220, 254, 254, 262, 262, 267, 267, 269, 290, 290, 306, 310, 335, 335, 345, 345, 373, 409, 435, 445], "frequencies_at_zone_boundary_cm-1": {"q = (0, 0, 3/2)": [-55, -55, -53, 4, 4, 37, 37, 47, 47, 48, 53, 53, 58, 58, 58, 62, 65, 65, 74, 74, 74, 74, 85, 85, 85, 88, 95, 109, 122, 122, 180, 180, 192, 192, 203, 203, 205, 214, 220, 220, 239, 254, 254, 259, 259, 268, 268, 271, 288, 288, 306, 340, 340, 342, 342, 367, 371, 416, 445, 446], "q = (1/2, 0, 1/2)": [-38, 33, 38, 38, 45, 49, 50, 51, 52, 56, 57, 62, 71, 72, 72, 75, 77, 81, 89, 95, 96, 98, 103, 114, 120, 130, 130, 140, 140, 146, 164, 168, 180, 185, 189, 204, 210, 212, 213, 222, 232, 253, 256, 261, 265, 271, 277, 284, 287, 292, 317, 336, 341, 341, 344, 373, 392, 396, 427, 430], "q = (0, 1/2, 1)": [-38, 26, 31, 45, 46, 46, 49, 53, 54, 55, 56, 59, 69, 71, 72, 77, 84, 84, 89, 91, 94, 94, 103, 109, 111, 131, 136, 149, 150, 157, 158, 168, 180, 184, 186, 199, 202, 212, 220, 227, 234, 253, 254, 262, 267, 272, 272, 285, 295, 300, 312, 333, 334, 340, 346, 374, 393, 397, 426, 426]}, "dispersion_cm-1": {"(ζ, 0, 0)": {"ζ = 0": [-64, -51, -51, 0, 0, 0, 45, 46, 49, 51, 51, 56, 58, 60, 63, 63, 64, 65, 69, 71, 73, 78, 85, 85, 85, 99, 111, 124, 144, 154, 159, 159, 171, 180, 180, 212, 212, 215, 215, 220, 227, 254, 259, 261, 263, 267, 267, 269, 290, 290, 306, 310, 335, 344, 345, 373, 402, 409, 435, 445], "ζ = 3/4*": [-48, 22, 33, 35, 41, 44, 46, 49, 49, 51, 58, 58, 59, 63, 68, 70, 71, 72, 80, 81, 87, 90, 91, 100, 102, 111, 118, 129, 131, 134, 166, 174, 184, 185, 197, 203, 206, 213, 219, 224, 229, 253, 261, 261, 264, 267, 272, 286, 288, 299, 301, 320, 335, 340, 342, 375, 399, 406, 426, 439], "ζ = 3/2": [-38, 26, 31, 45, 46, 46, 49, 53, 54, 55, 56, 59, 69, 71, 72, 77, 84, 84, 89, 91, 94, 94, 103, 109, 111, 131, 136, 149, 150, 157, 158, 168, 180, 184, 186, 199, 202, 212, 220, 227, 234, 253, 254, 262, 267, 272, 272, 285, 295, 300, 312, 333, 334, 340, 346, 374, 393, 397, 426, 426]}, "(ζ, ζ, 0)": {"ζ = 0": [-64, -51, -51, 0, 0, 0, 45, 46, 49, 51, 51, 56, 58, 60, 63, 63, 64, 65, 69, 71, 73, 78, 85, 85, 85, 99, 111, 124, 144, 154, 159, 159, 171, 180, 180, 212, 212, 215, 215, 220, 227, 254, 259, 261, 263, 267, 267, 269, 290, 290, 306, 310, 335, 344, 345, 373, 402, 409, 435, 445], "ζ = 1/3*": [28, 34, 45, 49, 49, 51, 52, 53, 55, 57, 59, 65, 71, 74, 74, 76, 82, 89, 92, 98, 103, 104, 110, 115, 124, 130, 136, 139, 139, 148, 152, 170, 172, 190, 196, 200, 201, 214, 215, 224, 231, 253, 259, 262, 267, 267, 282, 284, 299, 300, 308, 318, 332, 342, 366, 366, 388, 414, 417, 421], "ζ = 1/2": [-38, 26, 31, 45, 46, 46, 49, 53, 54, 55, 56, 59, 69, 71, 72, 77, 84, 84, 89, 91, 94, 94, 103, 109, 111, 131, 136, 149, 150, 157, 158, 168, 180, 184, 186, 199, 202, 212, 220, 227, 234, 253, 254, 262, 267, 272, 272, 285, 295, 300, 312, 333, 334, 340, 346, 374, 393, 397, 426, 426]}, "(0, 0, ζ)": {"ζ = 0": [-64, -51, -51, 0, 0, 0, 45, 45, 49, 51, 51, 56, 58, 60, 60, 63, 63, 65, 69, 71, 71, 78, 78, 85, 85, 85, 111, 124, 154, 154, 159, 159, 180, 180, 202, 212, 212, 215, 220, 220, 236, 254, 254, 261, 261, 267, 267, 270, 290, 290, 306, 335, 335, 345, 345, 365, 373, 416, 445, 445], "ζ = 3/4*": [-60, -54, -54, 13, 13, 36, 40, 40, 49, 53, 53, 55, 58, 59, 59, 62, 64, 64, 65, 72, 72, 76, 76, 85, 85, 91, 110, 113, 132, 132, 176, 176, 183, 183, 204, 208, 208, 215, 220, 220, 238, 254, 254, 260, 260, 268, 268, 270, 289, 289, 306, 337, 337, 344, 344, 366, 372, 416, 445, 445], "ζ = 3/2": [-55, -55, -53, 4, 4, 37, 37, 47, 47, 48, 53, 53, 58, 58, 58, 62, 65, 65, 74, 74, 74, 74, 85, 85, 85, 88, 95, 109, 122, 122, 180, 180, 192, 192, 203, 203, 205, 214, 220, 220, 239, 254, 254, 259, 259, 268, 268, 271, 288, 288, 306, 340, 340, 342, 342, 367, 371, 416, 445, 446]}}, "density_of_states": {"bin_width_cm-1": 25, "percent_of_modes": [1, 10, 15, 10, 7, 5, 4, 5, 7, 2, 9, 5, 3, 5, 2, 2, 3, 2], "percent_imaginary": 1.7}, "mean_frequency_cm-1": null, "zero_point_energy_meV_per_atom": null, "vibrational_entropy_J_per_K_mol_atoms": null, "isochoric_heat_capacity_J_per_K_mol_atoms": null}, "ground_state": {"method": "r²SCAN", "program": "our DFT code", "energy_above_hull_meV_per_atom": 88, "magnetic_order": "none"}, "notes_on_the_results": {"notes": ["There are imaginary modes at 4 of the 4 wavevectors that were calculated. The lowest calculated mode is 64i cm⁻¹ at Γ. It has 100% of its kinetic energy on S, and moves the atoms mostly perpendicular to c. S moves furthest. So the crystal would distort at 0 K, unless zero-point motion prevents it. Heat can make such a structure stable, which harmonic phonons can't show.", "The optical frequencies at Γ are without the shift of the longitudinal modes, which takes none above the highest.", "The sums over the modes don't count as values, since they need every mode to be real. With every imaginary mode, which is 1.7% of all, taken as a real one of the same size, the sums over the zone give a mean frequency of 177 cm⁻¹, a zero-point energy of 32.9 meV per atom, and at 298 K an entropy of 36.4 and a heat capacity of 23.0 J/(K·mol of atoms). The lowest gap in the spectrum runs from 239 to 252 cm⁻¹.", "The remaining notes are on the crystal's structure and ground state.", "At its size, the gap in r²SCAN is typically 20 to 40% too narrow, by our tests, and can be under half the real one."]}, "run_times": {"this_property": ["Our DFT code, r²SCAN single point, 67 runs: from 18 s (20 atoms, 200 k-points) to 4.2 min (40 atoms, 100 k-points) on 16 vCPUs, summing to 95 min.", "Our DFT code, r²SCAN DFPT permittivity and Born charges with their ground state (20 atoms, 108 k-points, further k-points of its own for the field's response): 53 s on 16 vCPUs (AMD EPYC).", "phonopy, phonon spectrum and thermal properties from given force constants (20 atoms): 4 s on 4 vCPUs (AMD EPYC).", "phonopy, phonon density of states from given force constants (20 atoms): 2 s on 4 vCPUs (AMD EPYC).", "phonopy, phonon dispersion from given force constants (20 atoms): 2 s on 4 vCPUs (AMD EPYC).", "Together these used 26 vCPU-hours."]}}